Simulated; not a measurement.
{"formula": "Ca3Mg11", "space_group": "Immm", "property": "Bader charges", "method": {"name": "r²SCAN, with Bader's analysis of the density", "program": "our DFT code", "known_error": "In our tests on over 100 crystals, our DFT code's and VASP's mean charges of an element differed by 0.01 e in the median, and by about 0.3 e at most, in perchlorates, where our DFT code's match a calculation with all the electrons."}, "notes": ["Sites are numbered by element in the order of the structure's list, and are given only where an element's atoms differ by 0.05 e or more.", "A Bader charge is not an oxidation state: in a salt it's usually smaller, and in an alloy it also counts how the atoms share the space.", "Our own script averages the atoms' charges, and gives any maximum of the density on a bond between two like atoms of a non-metal or metalloid to those atoms.", "Electrons between the atoms, as in an electride, count as an atom's unless the density has a maximum there."], "structure": {"cell": {"a": 5.071, "b": 10.306, "c": 14.631}, "sites": [["Ca", "2a", 0, 0, 0], ["Ca", "4i", 0, 0, 0.2945], ["Mg", "2d", 0.5, 0, 0.5], ["Mg", "4h", 0, 0.1785, 0.5], ["Mg", "8l", 0, 0.2838, 0.1293], ["Mg", "8l", 0, 0.3552, 0.3324]], "relaxed_in": "r²SCAN", "starting_structure": "a calculated one from the Alexandria database"}, "values": {"mean_charges_e": {"Ca": 1.3, "Mg": -0.35}, "charges_of_unlike_sites_e": {"Mg1": -1.26, "Mg2": 0.64, "Mg3": -0.69, "Mg4": -0.29}, "mean_basin_volumes_Å3": {"Ca": 18.1, "Mg": 29.8}}, "ground_state": {"method": "r²SCAN", "program": "our DFT code", "energy_above_hull_meV_per_atom": 81, "magnetic_order": "none"}, "run_times": {"this_property": ["Our DFT code, r²SCAN single point with Bader charges (14 atoms, 288 k-points): 14 s on 16 vCPUs (AMD EPYC)."]}}